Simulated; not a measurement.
{"formula": "La2Rh4As3P", "space_group": "P-4m2", "property": "Bader charges", "method": {"name": "r²SCAN, with Bader's analysis of the density", "program": "our DFT code", "known_error": "In our tests on over 100 crystals, our DFT code's and VASP's mean charges of an element differed by 0.01 e in the median, and by about 0.3 e at most, in perchlorates, where our DFT code's match a calculation with all the electrons."}, "notes": ["Sites are numbered by element in the order of the structure's list, and are given only where an element's atoms differ by 0.05 e or more.", "A Bader charge is not an oxidation state: in a salt it's usually smaller, and in an alloy it also counts how the atoms share the space.", "Our own script averages the atoms' charges, and gives any maximum of the density on a bond between two like atoms of a non-metal or metalloid to those atoms.", "Electrons between the atoms, as in an electride, count as an atom's unless the density has a maximum there."], "caution": "The crystal's structure or ground state is in some doubt; see the notes after the results.", "structure": {"cell": {"a": 4.318, "c": 9.783}, "sites": [["La", "2g", 0, 0.5, 0.2594], ["Rh", "1a", 0, 0, 0], ["Rh", "1b", 0.5, 0.5, 0], ["Rh", "2g", 0, 0.5, 0.6074], ["As", "1c", 0.5, 0.5, 0.5], ["As", "2g", 0, 0.5, 0.8634], ["P", "1d", 0, 0, 0.5]], "relaxed_in": "r²SCAN", "starting_structure": "a calculated one from the Alexandria database"}, "values": {"mean_charges_e": {"La": 1.6, "Rh": -0.44, "As": -0.33, "P": -0.42}, "charges_of_unlike_sites_e": {"Rh1": -0.38, "Rh2": -0.38, "Rh3": -0.5, "As1": -0.2, "As2": -0.4}, "mean_basin_volumes_Å3": {"La": 20.4, "Rh": 18.0, "As": 17.9, "P": 16.1}}, "ground_state": {"method": "r²SCAN", "program": "our DFT code", "energy_above_hull_meV_per_atom": 43, "magnetic_order": "antiferromagnetic", "kind_of_order_is_decided_in_this_method": false}, "notes_on_the_results": {"notes": ["The remaining notes are on the crystal's structure and ground state.", "The magnetic order is undecided, since the lowest states are too close to rank with confidence. DFT often gives a metal weak moments that the real one lacks, so this one's may not be real."]}, "run_times": {"this_property": ["Our DFT code, r²SCAN single point with Bader charges (20 atoms, 256 k-points, spin-polarised): 98 s on 16 vCPUs (AMD EPYC)."]}}